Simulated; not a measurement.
{"material": "amorphous Zn₃₉Sn₃₁Mg₃₀ oxide", "family": "amorphous oxide semiconductors", "design": {"base": "Zn", "second": "Mg", "second_percent": 30, "third": "Sn", "third_percent": 31, "fourth": null, "fourth_percent": 0}, "nominal_atomic_percent": {"Mg": 12.99, "O": 56.71, "Sn": 13.42, "Zn": 16.88}, "method": "One cell of this glass, which learned potentials quenched from the melt and DFT then relaxed. One cell's values scatter about the glass's. Springs kept the hot anions from pairing. So fast a quench leaves more disorder than a real glass has, and the composition may really crystallise or unmix. VASP then calculated the cells in r²SCAN+rVV10 at one k-point, without spin. A cell counts as relaxed if no force is over 0.15 eV/Å. A learned potential proposes how the ions follow a strain or a field, and directions in which it slides are pinned. That can leave one cell's modulus a fifth too high. The moduli are Voigt's averages, an upper bound. Neighbours are counted within 1.32 times the cation's usual distance to its three nearest anions, and their means are over the cations. The mean bond length averages each kind of bond's median. The formation energy is from the elements' crystals and molecules, whose runs had their own cutoff and k-meshes, with no correction. The electrons' responses are plain r²SCAN's. The spectrum is of independent electrons on a finer mesh, with the empty bands raised by HSE06's shift. Tauc's line is fitted where α is 30,000 to 200,000 per cm, and no gap is given where it ends well below the cells' lowest transitions. The index is at 633 nm, from ε∞ in a finite field, with that spectrum's dispersion.", "check_against_measurements": {"summary": "Against measurements on dense films and bulk glasses of oxides and oxynitrides, this method's mean error, and its root-mean-square error in a change, were: density 1% low and 5% (45 cases); Young's modulus 18% low and 21% (29 cases); index 1% high and 3% (34 cases); dielectric constant κ 3% low and 37% (76 cases); Tauc gap 13% low and 23% (31 cases, and 1 with no value). Over amorphous materials of all sorts, they were 1% high and 2% for 50 bond lengths, and 1% high and 13% for 53 coordination numbers. No formation energy or thermal conductivity was compared.", "properties": {"density": {"bar": "met", "least_change_taken_as_resolved": "12%"}, "Young's modulus": {"bar": "missed, with an error in a change of 21% (23% among films), against a bar of 11% and 64% for predicting no change", "least_change_taken_as_resolved": "26%"}, "refractive index": {"bar": "missed, with an error in a change of 4.1% among films, against a bar of 3.5% and 19% for predicting no change", "least_change_taken_as_resolved": "7%"}, "dielectric constant κ": {"bar": "missed, with an error in a change of 37% (45% among films), against a bar of 15% and 90% for predicting no change", "least_change_taken_as_resolved": "57%"}, "mean bond length": {"bar": "missed, with an error in a change of 2.7% among films, against a bar of 2% and 22% for predicting no change", "least_change_taken_as_resolved": "4%"}, "mean coordination number": {"bar": "missed, with an error in a change of 13% (15% among films), against a bar of 10% and 69% for predicting no change", "least_change_taken_as_resolved": "17%"}}}, "atoms_in_the_cell": {"Mg": 13, "O": 58, "Sn": 14, "Zn": 17}, "density_g_per_cm3": 5.535, "youngs_modulus_gpa": 130.369, "mean_coordination": 5.205, "mean_bond_length_angstrom": 2.049, "formation_energy_ev_per_atom": -2.008, "bulk_modulus_gpa": 127.282, "shear_modulus_gpa": 49.037, "failures": [], "structure_from_the_learned_potential": {"cubic_cell_side_angstrom": 10.664, "positions_angstrom": {"Mg": [[6.213, 3.615, 7.404], [2.574, 8.15, 2.35], [4.676, 5.261, 1.642], [6.071, 9.054, 5.54], [7.616, 0.352, 0.145], [6.621, 5.756, 3.602], [5.554, 6.437, 6.346], [4.523, 9.228, 8.179], [10.548, 8.788, 1.085], [1.234, 5.014, 9.232], [2.071, 2.766, 0.905], [3.596, 0.973, 5.901], [0.244, 9.204, 4.218]], "O": [[1.202, 9.605, 10.042], [5.875, 5.305, 0.086], [1.366, 7.468, 0.918], [5.512, 2.875, 9.244], [2.179, 10.561, 4.82], [4.795, 2.508, 6.373], [2.98, 5.988, 9.959], [1.08, 4.812, 3.377], [8.848, 7.777, 1.339], [3.747, 3.765, 0.654], [1.838, 5.433, 6.194], [1.87, 2.177, 6.081], [3.893, 8.872, 10.19], [0.516, 6.832, 8.827], [4.387, 1.379, 3.79], [6.32, 10.31, 9.15], [7.079, 7.611, 9.824], [2.749, 3.793, 8.53], [6.237, 7.076, 1.998], [9.439, 2.412, 5.879], [7.774, 9.815, 6.374], [8.875, 5.123, 10.23], [1.361, 1.605, 10.118], [2.846, 8.269, 7.827], [8.08, 4.284, 7.571], [3.456, 4.087, 4.593], [8.977, 1.901, 9.819], [4.01, 9.501, 2.77], [6.551, 1.609, 1.392], [3.703, 0.933, 1.13], [7.185, 2.329, 4.298], [0.041, 1.014, 7.849], [6.855, 7.413, 4.636], [1.474, 1.973, 2.696], [5.725, 4.109, 2.808], [1.114, 9.749, 2.4], [0.139, 3.722, 8.054], [0.876, 4.226, 0.362], [9.457, 5.317, 5.103], [8.137, 5.202, 2.399], [6.833, 10.174, 3.927], [9.84, 0.338, 4.327], [4.939, 5.131, 7.656], [7.29, 1.739, 7.188], [9.303, 8.226, 3.936], [4.368, 9.865, 6.167], [9.292, 9.514, 8.992], [6.673, 9.64, 1.349], [0.651, 9.213, 6.28], [5.934, 8.076, 7.331], [6.324, 4.736, 5.376], [1.73, 7.822, 4.208], [9.547, 10.651, 0.943], [9.416, 2.88, 2.18], [3.964, 7.091, 5.355], [3.255, 6.254, 2.484], [3.374, 0.77, 8.292], [8.769, 7.343, 7.353]], "Sn": [[1.785, 2.118, 8.152], [2.606, 0.33, 2.888], [9.08, 2.548, 7.895], [4.415, 4.65, 9.523], [10.416, 0.329, 9.801], [2.141, 7.782, 9.668], [7.644, 8.441, 2.856], [5.521, 0.193, 2.499], [7.644, 6.263, 0.626], [5.262, 3.148, 4.496], [2.554, 5.965, 4.374], [7.541, 8.849, 8.234], [2.679, 8.691, 5.875], [8.1, 0.825, 5.343]], "Zn": [[8.873, 5.827, 8.492], [1.717, 3.114, 4.272], [9.843, 4.798, 3.155], [0.489, 0.625, 5.862], [1.631, 5.615, 1.417], [0.123, 4.721, 6.341], [5.616, 8.384, 0.227], [3.386, 4.287, 6.689], [8.154, 3.946, 5.47], [10.519, 8.321, 7.762], [2.954, 0.031, 10.178], [10.16, 1.11, 2.512], [5.07, 2.382, 0.447], [8.731, 7.179, 5.42], [7.493, 3.144, 2.37], [5.567, 1.206, 8.222], [9.702, 3.565, 0.376]]}}, "structure_relaxed_by_dft": {"cubic_cell_side_angstrom": 10.642, "positions_angstrom": {"Mg": [[6.211, 3.615, 7.393], [2.568, 8.138, 2.338], [4.66, 5.249, 1.635], [6.048, 9.038, 5.523], [7.593, 0.342, 0.133], [6.601, 5.742, 3.588], [5.55, 6.426, 6.328], [4.514, 9.216, 8.169], [10.514, 8.762, 1.1], [1.232, 4.995, 9.22], [2.067, 2.759, 0.918], [3.585, 0.978, 5.883], [0.244, 9.182, 4.215]], "O": [[1.2, 9.579, 10.03], [5.856, 5.302, 0.086], [1.349, 7.45, 0.921], [5.512, 2.879, 9.222], [2.165, 10.554, 4.822], [4.799, 2.49, 6.372], [2.957, 5.972, 9.951], [1.088, 4.805, 3.36], [8.82, 7.766, 1.323], [3.735, 3.753, 0.649], [1.826, 5.437, 6.176], [1.882, 2.191, 6.082], [3.881, 8.842, 10.174], [0.494, 6.798, 8.801], [4.377, 1.376, 3.791], [6.296, 10.292, 9.125], [7.053, 7.595, 9.799], [2.746, 3.794, 8.508], [6.211, 7.065, 1.986], [9.45, 2.384, 5.872], [7.75, 9.79, 6.359], [8.848, 5.091, 10.2], [1.373, 1.592, 10.113], [2.83, 8.26, 7.818], [8.081, 4.283, 7.537], [3.453, 4.084, 4.586], [8.961, 1.896, 9.808], [4.001, 9.478, 2.782], [6.551, 1.607, 1.392], [3.72, 0.924, 1.141], [7.179, 2.333, 4.297], [0.056, 1.009, 7.844], [6.836, 7.398, 4.623], [1.471, 1.974, 2.695], [5.707, 4.096, 2.796], [1.112, 9.731, 2.398], [0.14, 3.72, 8.05], [0.87, 4.204, 0.362], [9.444, 5.295, 5.071], [8.116, 5.201, 2.39], [6.811, 10.167, 3.922], [9.811, 0.322, 4.31], [4.93, 5.123, 7.634], [7.282, 1.738, 7.173], [9.285, 8.211, 3.91], [4.355, 9.855, 6.161], [9.272, 9.494, 8.967], [6.652, 9.623, 1.344], [0.644, 9.193, 6.261], [5.909, 8.064, 7.307], [6.305, 4.734, 5.361], [1.732, 7.813, 4.194], [9.52, 10.619, 0.947], [9.4, 2.88, 2.188], [3.959, 7.082, 5.345], [3.255, 6.251, 2.472], [3.383, 0.764, 8.286], [8.747, 7.328, 7.325]], "Sn": [[1.792, 2.111, 8.148], [2.6, 0.333, 2.896], [9.067, 2.544, 7.883], [4.404, 4.646, 9.5], [10.398, 0.322, 9.786], [2.123, 7.764, 9.65], [7.618, 8.425, 2.846], [5.502, 0.198, 2.486], [7.632, 6.249, 0.609], [5.253, 3.139, 4.491], [2.553, 5.958, 4.357], [7.52, 8.824, 8.215], [2.672, 8.675, 5.864], [8.082, 0.818, 5.331]], "Zn": [[8.921, 5.813, 8.465], [1.705, 3.114, 4.271], [9.83, 4.761, 3.13], [0.474, 0.644, 5.85], [1.629, 5.596, 1.41], [0.117, 4.719, 6.332], [5.586, 8.337, 0.252], [3.372, 4.284, 6.669], [8.142, 3.932, 5.447], [10.489, 8.303, 7.733], [2.959, 0.023, 10.174], [10.138, 1.104, 2.508], [5.075, 2.385, 0.445], [8.714, 7.153, 5.396], [7.475, 3.145, 2.355], [5.53, 1.211, 8.182], [9.679, 3.538, 0.365]]}}, "run_times": ["melt and quench on the learned potential PET-MAD-S 1.6 (with VASP's single points, to correct its pressure), 6 runs (99 to 102 atoms): 2,914 to 5,251 s each on 16 vCPUs (AMD EPYC, Intel Xeon).", "r²SCAN+rVV10 relaxation in VASP, 6 runs (99 to 102 atoms): 760 to 3,096 s each on 16 vCPUs (AMD EPYC).", "r²SCAN response to a field in VASP, 4 runs (99 to 102 atoms): 1,333 to 2,277 s each on 16 vCPUs (AMD EPYC, Intel Xeon).", "r²SCAN+rVV10 force constants in VASP, 4 runs (99 to 102 atoms): 1,358 to 2,249 s each on 16 vCPUs (AMD EPYC).", "r²SCAN+rVV10 elastic constants in VASP, 6 runs (99 to 102 atoms): 2,624 to 3,923 s each on 16 vCPUs (AMD EPYC).", "HSE06 levels in VASP, 4 runs (99 to 102 atoms): 168 to 355 s each on 16 vCPUs (AMD EPYC, Intel Xeon).", "r²SCAN optical spectrum in VASP, 4 runs (99 to 102 atoms): 1,065 to 2,739 s each on 16 vCPUs (AMD EPYC, Intel Xeon)."]}